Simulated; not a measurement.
{"formula": "Na2SrV3O9", "space_group": "P2_1/c", "property": "effective masses", "method": {"name": "r²SCAN+U without spin–orbit coupling or phonons, as the bare bands' conductivity masses, averaged over each edge's carriers at 300 K", "program": "The DFT code and BoltzTraP2 26.3.1"}, "notes": ["A carrier's mass is the harmonic mean over directions.", "The distance to the next band is the least at one k-point, among the states within 0.1 eV of the edge.", "The moments are held in their order, which a real crystal may have lost at 300 K. Another order, even of nearly the same energy, can halve or double a heavy mass.", "Values are capped at 50 mₑ. A heavier mass is only rough, and the interpolation's noise can make it far too light.", "These masses can depend strongly on the U, and with the same U two codes differed by a quarter in one of our tests. Real carriers in such a crystal may hop as small polarons, which are left out.", "The remaining notes are on the crystal's structure and ground state.", "r²SCAN+U can choose the wrong magnetic order, or give one to a crystal that really has none.", "A U can give moments to a compound with one d electron that really has none, as it does the metal SrVO₃, and VO₂, whose ions really pair."], "caution": "Some of these results are doubtful; see the notes after them.", "structure": {"cell": {"a": 5.406, "b": 14.864, "c": 10.11, "beta": 97.79}, "sites": [["Na", "4e", 0.2358, 0.2081, 0.03], ["Na", "4e", 0.2486, 0.5659, 0.478], ["Sr", "4e", 0.2592, 0.6138, 0.0295], ["V", "4e", 0.2078, 0.0488, 0.2948], ["V", "4e", 0.2117, 0.7378, 0.7542], ["V", "4e", 0.294, 0.0993, 0.7169], ["O", "4e", 0.0327, 0.0148, 0.6467], ["O", "4e", 0.0368, 0.1918, 0.6718], ["O", "4e", 0.1747, 0.0609, 0.1296], ["O", "4e", 0.188, 0.7174, 0.59], ["O", "4e", 0.2488, 0.1428, 0.3875], ["O", "4e", 0.2471, 0.6515, 0.2765], ["O", "4e", 0.3472, 0.089, 0.8781], ["O", "4e", 0.4784, 0.5138, 0.8503], ["O", "4e", 0.4805, 0.6883, 0.8407]], "relaxed_in": "r²SCAN+U (U = 1 eV on V)", "starting_structure": "a measured one from the Crystallography Open Database"}, "values": {"electron_mass_mₑ": 11, "electron_masses_by_direction_mₑ": {"at 4° from the normal to the bc plane": 4.1, "at 4° from c": "over 50", "along b": "over 50"}, "electron_density_of_states_mass_mₑ": 12, "effective_density_of_conduction_states_at_300_K_per_cm3": 1e+21, "distance_to_the_next_conduction_band_of_its_spin_eV": 0.0, "hole_mass_mₑ": 40, "hole_masses_by_direction_mₑ": {"at 2° from a": 15, "along b": "over 50", "at 2° from the normal to the ab plane": "over 50"}, "hole_density_of_states_mass_mₑ": 15, "effective_density_of_valence_states_at_300_K_per_cm3": 1.5e+21, "distance_to_the_next_valence_band_of_its_spin_eV": 0.0}, "ground_state": {"method": "r²SCAN+U", "program": "dft", "energy_above_hull_meV_per_atom": 0, "magnetic_order": "antiferromagnetic"}, "notes_on_the_results": {"notes": ["Electrons: 4.13 mₑ at 4° from the normal to the bc plane, 57 at 4° from c and 210 along b, with a harmonic mean of 11.3. Their density-of-states mass, with all bands and valleys, is 11.7 mₑ. Two bands of one spin meet at the edge, to within 5 meV.", "Holes: 15.4 mₑ at 2° from a, 140 along b and 360 at 2° from the normal to the ab plane, with a harmonic mean of 40.1. Their density-of-states mass, with all bands and valleys, is 15.2 mₑ. At the edge's own wavevector, the next band of its spin lies 0.02 eV lower. Among the states within 0.1 eV of the edge, that vertical distance falls to zero.", "The gap of these bands, 2.06 eV, is well under HSE06's, 3.47, but HSE06 can overstate the gaps of such compounds, so either may be the nearer.", "The magnetic cell is twice as large as the crystal's primitive cell. That folds the bands, so the next band can be the same one, brought from another wavevector."], "on_the_method": {"known_error": "We have no test on magnets or on bands as narrow as its electrons' and holes', whose masses depend strongly on the functional and the U, and whose real carriers often hop as small polarons."}}, "run_times": {"this_property": ["r²SCAN+U single point with band energies, 10 runs (120 atoms, 28 k-points, spin-polarised): from 1.9 min (bands at 1 k-point) to 14 min (bands at 106 k-points) on 16 vCPUs (AMD EPYC), summing to 96 min.", "BoltzTraP2, band interpolation and Boltzmann transport (120 atoms, 48 bands, 105 irreducible k-points): 5 s on 4 vCPUs (AMD EPYC).", "Together these used 26 vCPU-hours."]}}